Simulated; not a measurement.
{"formula": "Sb2O3", "space_group": "Pccn", "property": "infrared spectrum", "method": {"name": "r²SCAN, from the harmonic vibrations at Γ and the Born charges", "program": "dft", "known_error": "In our tests of r²SCAN on 200 measured infrared and Raman lines of 41 crystals, half of the frequencies were within 1.6% and nine in ten within 7%, soft ones worst, but no intensity was compared with a measurement."}, "notes": ["By symmetry, the optical modes are 7Ag + 7B1g + 8B2g + 8B3g, seen in Raman spectra alone; 6B1u + 7B2u + 7B3u, seen in infrared spectra alone; and 7Au, seen in neither.", "Only a few kinds of bond are examined in naming a mode's motion, so it may also stretch others.", "The lines are at their harmonic, transverse frequencies. Stability away from Γ wasn't calculated. Intensities are areas, averaged over directions and for a mole of the formula as it's written. A relative one has the largest as 100, and is null where symmetry forbids the line. Brackets give the direction of the field that is absorbed. Only the main shares of the kinetic energy are given.", "The values leave out spin–orbit coupling.", "The remaining notes are on the crystal's structure and ground state.", "The gap in r²SCAN is typically 20 to 30% too narrow, by our tests."], "caution": "Some of these results are doubtful; see the notes after them.", "values": {"infrared_active_lines": 20, "strongest_line_cm-1": 389, "its_intensity_km_per_mol": 1496, "total_intensity_km_per_mol": 4690, "highest_polar_longitudinal_frequency_cm-1": 714, "lines": [{"frequency_cm-1": 9, "symmetry": "B2u (∥ b)", "relative_intensity": 9, "raman_active": false, "kinetic_energy": "Sb 79%, O 21%"}, {"frequency_cm-1": 22, "symmetry": "B2g", "relative_intensity": null, "raman_active": true, "kinetic_energy": "Sb 90%"}, {"frequency_cm-1": 45, "symmetry": "Au", "relative_intensity": null, "raman_active": false, "kinetic_energy": "Sb 78%, O 22%"}, {"frequency_cm-1": 54, "symmetry": "B3u (∥ a)", "relative_intensity": 2, "raman_active": false, "kinetic_energy": "Sb 94%"}, {"frequency_cm-1": 70, "symmetry": "Ag", "relative_intensity": null, "raman_active": true, "kinetic_energy": "Sb 83%, O 17%"}, {"frequency_cm-1": 74, "symmetry": "B3g", "relative_intensity": null, "raman_active": true, "kinetic_energy": "Sb 81%, O 19%"}, {"frequency_cm-1": 96, "symmetry": "B2u (∥ b)", "relative_intensity": 13, "raman_active": false, "kinetic_energy": "O 51%, Sb 49%"}, {"frequency_cm-1": 100, "symmetry": "B3g", "relative_intensity": null, "raman_active": true, "kinetic_energy": "Sb 84%, O 16%"}, {"frequency_cm-1": 103, "symmetry": "B2g", "relative_intensity": null, "raman_active": true, "kinetic_energy": "Sb 72%, O 28%"}, {"frequency_cm-1": 104, "symmetry": "B1g", "relative_intensity": null, "raman_active": true, "kinetic_energy": "Sb 83%, O 17%"}, {"frequency_cm-1": 116, "symmetry": "Au", "relative_intensity": null, "raman_active": false, "kinetic_energy": "Sb 98%"}, {"frequency_cm-1": 122, "symmetry": "B3u (∥ a)", "relative_intensity": 0, "raman_active": false, "kinetic_energy": "O 81%, Sb 19%"}, {"frequency_cm-1": 130, "symmetry": "B3g", "relative_intensity": null, "raman_active": true, "kinetic_energy": "O 81%, Sb 19%"}, {"frequency_cm-1": 139, "symmetry": "B1u (∥ c)", "relative_intensity": 3, "raman_active": false, "kinetic_energy": "Sb 80%, O 20%"}, {"frequency_cm-1": 144, "symmetry": "Ag", "relative_intensity": null, "raman_active": true, "kinetic_energy": "O 59%, Sb 41%"}, {"frequency_cm-1": 145, "symmetry": "B2g", "relative_intensity": null, "raman_active": true, "kinetic_energy": "O 52%, Sb 48%"}, {"frequency_cm-1": 147, "symmetry": "B3g", "relative_intensity": null, "raman_active": true, "kinetic_energy": "Sb 57%, O 43%"}, {"frequency_cm-1": 148, "symmetry": "B1g", "relative_intensity": null, "raman_active": true, "kinetic_energy": "Sb 99%"}, {"frequency_cm-1": 179, "symmetry": "B1u (∥ c)", "relative_intensity": 7, "raman_active": false, "kinetic_energy": "Sb 58%, O 42%"}, {"frequency_cm-1": 183, "symmetry": "Ag", "relative_intensity": null, "raman_active": true, "kinetic_energy": "Sb 80%, O 20%"}, {"frequency_cm-1": 184, "symmetry": "B2u (∥ b)", "relative_intensity": 0, "raman_active": false, "kinetic_energy": "O 68%, Sb 32%"}, {"frequency_cm-1": 193, "symmetry": "B1g", "relative_intensity": null, "raman_active": true, "kinetic_energy": "Sb 79%, O 21%"}, {"frequency_cm-1": 202, "symmetry": "Au", "relative_intensity": null, "raman_active": false, "kinetic_energy": "Sb 81%, O 19%"}, {"frequency_cm-1": 207, "symmetry": "B3u (∥ a)", "relative_intensity": 0, "raman_active": false, "kinetic_energy": "Sb 71%, O 29%"}, {"frequency_cm-1": 213, "symmetry": "Ag", "relative_intensity": null, "raman_active": true, "kinetic_energy": "O 52%, Sb 48%"}, {"frequency_cm-1": 224, "symmetry": "B2g", "relative_intensity": null, "raman_active": true, "kinetic_energy": "Sb 65%, O 35%"}, {"frequency_cm-1": 236, "symmetry": "B1u (∥ c)", "relative_intensity": 1, "raman_active": false, "kinetic_energy": "O 78%, Sb 22%"}, {"frequency_cm-1": 259, "symmetry": "B3g", "relative_intensity": null, "raman_active": true, "kinetic_energy": "O 62%, Sb 38%"}, {"frequency_cm-1": 269, "symmetry": "B2u (∥ b)", "relative_intensity": 1, "raman_active": false, "kinetic_energy": "O 71%, Sb 29%"}, {"frequency_cm-1": 270, "symmetry": "Au", "relative_intensity": null, "raman_active": false, "kinetic_energy": "O 77%, Sb 23%"}, {"frequency_cm-1": 279, "symmetry": "B1g", "relative_intensity": null, "raman_active": true, "kinetic_energy": "O 78%, Sb 22%"}, {"frequency_cm-1": 292, "symmetry": "B2g", "relative_intensity": null, "raman_active": true, "kinetic_energy": "O 89%"}, {"frequency_cm-1": 294, "symmetry": "B3u (∥ a)", "relative_intensity": 2, "raman_active": false, "kinetic_energy": "O 88%"}, {"frequency_cm-1": 302, "symmetry": "Ag", "relative_intensity": null, "raman_active": true, "kinetic_energy": "O 66%, Sb 34%"}, {"frequency_cm-1": 324, "symmetry": "B1u (∥ c)", "relative_intensity": 27, "raman_active": false, "kinetic_energy": "O 60%, Sb 40%"}, {"frequency_cm-1": 389, "symmetry": "B2u (∥ b)", "relative_intensity": 100, "raman_active": false, "kinetic_energy": "O 81%, Sb 19%", "motion": "stretches Sb–O"}, {"frequency_cm-1": 429, "symmetry": "B3u (∥ a)", "relative_intensity": 31, "raman_active": false, "kinetic_energy": "O 90%", "motion": "stretches Sb–O"}, {"frequency_cm-1": 442, "symmetry": "B1g", "relative_intensity": null, "raman_active": true, "kinetic_energy": "O 89%"}, {"frequency_cm-1": 467, "symmetry": "Au", "relative_intensity": null, "raman_active": false, "kinetic_energy": "O 88%", "motion": "stretches Sb–O"}, {"frequency_cm-1": 489, "symmetry": "B2g", "relative_intensity": null, "raman_active": true, "kinetic_energy": "O 94%", "motion": "stretches Sb–O"}, {"frequency_cm-1": 493, "symmetry": "B3g", "relative_intensity": null, "raman_active": true, "kinetic_energy": "O 90%", "motion": "stretches Sb–O"}, {"frequency_cm-1": 497, "symmetry": "Au", "relative_intensity": null, "raman_active": false, "kinetic_energy": "O 99%"}, {"frequency_cm-1": 504, "symmetry": "Ag", "relative_intensity": null, "raman_active": true, "kinetic_energy": "O 90%", "motion": "stretches Sb–O"}, {"frequency_cm-1": 528, "symmetry": "B1g", "relative_intensity": null, "raman_active": true, "kinetic_energy": "O 99%", "motion": "stretches Sb–O"}, {"frequency_cm-1": 531, "symmetry": "B2u (∥ b)", "relative_intensity": 0, "raman_active": false, "kinetic_energy": "O 93%", "motion": "stretches Sb–O"}, {"frequency_cm-1": 531, "symmetry": "B1u (∥ c)", "relative_intensity": 69, "raman_active": false, "kinetic_energy": "O 93%", "motion": "stretches Sb–O"}, {"frequency_cm-1": 572, "symmetry": "B1u (∥ c)", "relative_intensity": 2, "raman_active": false, "kinetic_energy": "O 89%", "motion": "stretches Sb–O"}, {"frequency_cm-1": 576, "symmetry": "B3u (∥ a)", "relative_intensity": 12, "raman_active": false, "kinetic_energy": "O 95%", "motion": "stretches Sb–O"}, {"frequency_cm-1": 588, "symmetry": "Ag", "relative_intensity": null, "raman_active": true, "kinetic_energy": "O 95%", "motion": "stretches Sb–O"}, {"frequency_cm-1": 588, "symmetry": "B3g", "relative_intensity": null, "raman_active": true, "kinetic_energy": "O 95%", "motion": "stretches Sb–O"}, {"frequency_cm-1": 603, "symmetry": "B2g", "relative_intensity": null, "raman_active": true, "kinetic_energy": "O 98%", "motion": "stretches Sb–O"}, {"frequency_cm-1": 627, "symmetry": "Au", "relative_intensity": null, "raman_active": false, "kinetic_energy": "O 93%", "motion": "stretches Sb–O"}, {"frequency_cm-1": 666, "symmetry": "B3u (∥ a)", "relative_intensity": 20, "raman_active": false, "kinetic_energy": "O 95%", "motion": "stretches Sb–O"}, {"frequency_cm-1": 670, "symmetry": "B1g", "relative_intensity": null, "raman_active": true, "kinetic_energy": "O 95%", "motion": "stretches Sb–O"}, {"frequency_cm-1": 677, "symmetry": "B2g", "relative_intensity": null, "raman_active": true, "kinetic_energy": "O 94%", "motion": "stretches Sb–O"}, {"frequency_cm-1": 679, "symmetry": "B2u (∥ b)", "relative_intensity": 12, "raman_active": false, "kinetic_energy": "O 97%", "motion": "stretches Sb–O"}, {"frequency_cm-1": 715, "symmetry": "B3g", "relative_intensity": null, "raman_active": true, "kinetic_energy": "O 95%", "motion": "stretches Sb–O"}]}, "structure": {"cell": {"a": 5.029, "b": 12.519, "c": 5.438}, "sites": [["Sb", "8e", 0.0465, 0.1274, 0.1786], ["O", "4c", 0.25, 0.25, 0.5247], ["O", "8e", 0.152, 0.0592, 0.8567]], "relaxed_in": "r²SCAN", "starting_structure": "a measured one from the Crystallography Open Database"}, "measured": ["The measured highest Raman-active phonon that isn't an LO mode is 683 cm⁻¹, by Raman scattering (Sans et al., 2021).", "A measured frequency includes anharmonicity, which a harmonic one leaves out, and a mode that the measurement doesn't see can lie higher."], "ground_state": {"method": "r²SCAN", "program": "dft", "energy_above_hull_meV_per_atom": 0, "magnetic_order": "none"}, "notes_on_the_results": {"notes": ["The Born charges, as means over directions and each element's atoms, are 3.67 for Sb and −2.45 for O. A line's dipole needn't follow from the mean Born charges, since their principal values run from 2.50 to 4.69 for Sb and from −4.09 to −0.93 for O.", "The polar mode at 9 cm⁻¹ is so soft that a small error in the forces would move it far.", "The lowest vibration at Γ, at 9 cm⁻¹, is too near zero to tell whether the crystal would distort.", "The remaining notes are on the crystal's structure and ground state.", "The crystal's relaxation moved far from the starting structure."]}, "run_times": {"this_property": ["r²SCAN DFPT Γ-point phonons, permittivity and Born charges with their ground state (20 atoms, 48 k-points, further k-points of its own for the field's response): 69 s on 16 vCPUs (AMD EPYC).", "r²SCAN DFPT Γ-point phonons with their ground state (20 atoms, 160 k-points): 1.7 min on 16 vCPUs (AMD EPYC).", "Together these used 45 vCPU-minutes."]}}